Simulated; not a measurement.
{"formula": "LaZnPO", "space_group": "P4/nmm", "property": "point defect", "of": {"defect": "O on P's site"}, "method": {"name": "r²SCAN supercell at one k-point, searched from several starting structures in PBEsol, relaxed in VASP, given its energies by single points in our DFT code, corrected for its size, and set against HSE06's band edges", "program": "VASP 6.6.1 for the supercells' structures, with our DFT code for their energies, our DFT code for the band edges and the permittivity, and pydefect 0.10.1 for the correction", "known_error": "This sort of defect wasn't checked systematically, but donors' levels deeper than 0.1 eV were 0.4 eV from measured ones on average, and anion vacancies' 0.6 eV; formation energies were 0.5 eV off for Schottky and Frenkel pairs, nearly all in halides, and a like calculation of neutral oxygen vacancies was 0.8 eV off. All those tests but the oxygen vacancies' had VASP's energies for the supercells, and not our DFT code's. The cells weren't relaxed again in our DFT code, which would usually change the energies only slightly. A capture's relaxation and emission peak are more sensitive to that."}, "notes": ["Charges from +1 to −1 were calculated, in a supercell of 64 atoms whose images lie 11.4 Å apart. There, at one mean-value k-point, away from Γ, VASP relaxed ten defect structures with PBEsol, and then, with r²SCAN, the best at each charge that the defect held. A relaxation stops, often at its first step in the second functional, once it is predicted to gain under 4 meV more in the first or 8 meV in the second, and that gain is counted. One that runs out of steps may have up to 50 meV left. The size correction (after Kumagai and Oba) uses a static permittivity of 19 to 26 by axis.", "O₂ is taken as no richer than at 1000 K and 1 bar, and all else is at 0 K.", "Only the nearest neighbours are listed, so longer bonds may be left out."], "caution": "Some of these results are doubtful; see the notes after them.", "values": {"host_band_gap_eV": 1.43, "stable_charges": [1, -1], "transition_levels": [{"charges": "+1/-1", "above_valence_band_eV": 1.12, "below_conduction_band_eV": 0.31}], "formation_energy_with_fermi_level_at_valence_band_top_eV": {"+1": 1.0, "0": 2.39, "-1": 3.25}, "formation_energy_with_fermi_level_in_mid_gap_eV": 1.72, "growth_for_these_energies": {"favours_the_defect": "most", "chemical_potentials_from_elements_at_0_K_eV": {"O": -3.91, "P": -1.09}, "in_equilibrium_with": ["solid La₂O₃ from the Materials Project", "solid LaZn₁₃ from the Materials Project", "solid La₃O₃(PO₄) from the Materials Project"]}, "opposite_growth": {"chemical_potentials_from_elements_at_0_K_eV": {"O": -4.37, "P": -0.33}, "in_equilibrium_with": ["solid LaZn₃P₃ (structure by analogy)", "solid LaP from the Materials Project", "solid ZnP₂ from the Materials Project"], "adds_to_formation_energy_eV": 1.22}, "capture_of_a_carrier": {"charge_before": -1, "captures": "hole", "zero_phonon_line_eV": 0.86, "relaxation_energy_eV": 0.41, "mean_phonon_energy_meV": 27, "huang_rhys_factor": 15.1, "classical_barrier_to_nonradiative_capture_eV": 0.12, "emission_peak_if_radiative_eV": 0.45, "emission_width_at_300_K_eV": 0.36}}, "structure": {"origin_choice": 2, "cell": {"a": 4.028, "c": 8.94}, "sites": [["La", "2c", 0.25, 0.25, 0.3608], ["Zn", "2a", 0.75, 0.25, 0], ["P", "2c", 0.25, 0.25, 0.8388], ["O", "2b", 0.75, 0.25, 0.5]], "relaxed_in": "r²SCAN", "starting_structure": "a calculated one from the Materials Project"}, "ground_state": {"method": "r²SCAN", "program": "our DFT code", "energy_above_hull_meV_per_atom": 0, "magnetic_order": "none"}, "notes_on_the_results": {"notes": ["Aligned by the mean electrostatic potential, HSE06's valence-band top lies 0.29 eV below r²SCAN's, and its conduction-band bottom 0.22 eV above r²SCAN's, whose gap is 0.93 eV with the supercell's settings. Unless it is said below, a deep level stays put while those edges move, so its depth changes by that edge's shift.", "The formation energies and levels are from single points in our DFT code with r²SCAN, at the same k-point, on the structures that VASP relaxed: the perfect cell's and the defect's at charges of +1, 0 and −1. The elements' energies are our DFT code's too, as the chemical potentials are. The structures, the spins, the orbitals that decide which states count and the relaxation that follows a capture are VASP's. So are r²SCAN's own gap and band edges above.", "The level (+1/−1) takes more than one electron at once (negative U), and there the charge 0 lies 0.26 eV higher.", "At a charge of +1, it has 4 Zn at 2.13 to 2.18 Å, where P had 4 Zn at 2.48 Å and 4 La at 3.36 Å (of which 4 La are now 3.81 Å away), and lies 0.7 Å off the site. At a charge of −1, it has 1 Zn at 1.93 Å and 2 La at 2.35 Å, where P had 4 Zn at 2.48 Å and 4 La at 3.36 Å (of which 2 La are now 4.07 Å away and 3 Zn are now 3.16 to 3.62 Å away), and lies 1.4 Å off the site.", "At a charge of −1 the defect can capture a hole from the valence-band top, which frees 0.86 eV. The atoms then move, by 2.5 amu^½ Å in mass-weighted distance, and give 0.41 eV to phonons, so the emission peaks at 0.45 eV. Of that relaxation, 0.13 eV is the correction for the cell's size, mostly for the ions' polarisation beyond it. The motion and its forces are only those within the cell. By the forces that set off that motion, the phonons' mean energy is 27 meV, and so the Huang–Rhys factor is 15. That makes the band 0.25 eV wide at half its height in the cold, and 0.36 eV at 300 K. The two states' parabolas cross 0.12 eV up, which is the classical barrier to capture without light. Any error in HSE06's gap passes into these energies. This capture is at the level (0/−1), 0.86 eV above the valence-band top and 0.57 eV below the conduction-band bottom. That isn't among the levels above, since the state at a charge of 0 misses being stable by 0.26 eV where it comes nearest. In that state, with one unpaired electron and 56% of the atoms' spin on one Zn, one O and two P, it has 1 Zn at 1.94 Å and 2 La at 2.43 Å, where P had 4 Zn at 2.48 Å and 4 La at 3.36 Å (of which 2 La are now 3.98 Å away and 3 Zn are now 3.09 to 3.61 Å away), and lies 1.2 Å off the site. Stiff modes rule the phonons' mean energy, so the Huang–Rhys factor is a lower bound. In our tests in GaN, this method's emission peaks were 0.15 to 0.9 eV too low.", "Much of the conduction-band bottom lies on La, whose 4f levels r²SCAN misplaces, so the defect's levels are less sure than usual.", "The remaining notes are on the crystal's structure and ground state.", "At its size, the gap in r²SCAN is typically 20 to 40% too narrow, by our tests, and can be under half the real one."]}, "run_times": {"this_property": ["Our DFT code, r²SCAN single point (8 atoms, 64 k-points): 7 s on 4 vCPUs (AMD EPYC).", "Our DFT code, HSE06 single point with band energies (8 atoms, 147 k-points, bands at 2 k-points): 52 s on 16 vCPUs (AMD EPYC).", "Our DFT code, r²SCAN single point with band energies (8 atoms, 128 k-points, bands at 4 k-points): 7 s on 4 vCPUs (AMD EPYC).", "Our DFT code, r²SCAN DFPT Γ-point phonons, permittivity and Born charges with their ground state (8 atoms, 144 k-points, 486-point k-mesh for the density and further k-points of its own for the field's response): 33 s on 16 vCPUs (AMD EPYC).", "pydefect, finite-size charge corrections, 10 runs: 2 to 3 s each on 4 vCPUs, summing to 23 s.", "Our DFT code, r²SCAN single point, 4 runs (64 atoms, 1 k-point): from 23 s (charged cell) to 49 s (spin-polarised) on 4 vCPUs (Intel Xeon), summing to 2.0 min.", "Its runs, timed or not, include those on the perfect crystal, and any on an element, but not those behind its hull of competing phases."]}}